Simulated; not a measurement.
{"formula": "V3S4", "space_group": "C2/m", "property": "Bader charges", "method": {"name": "r²SCAN, with Bader's analysis of the density", "program": "our DFT code", "known_error": "In our tests on over 100 crystals, our DFT code's and VASP's mean charges of an element differed by 0.01 e in the median, and by about 0.3 e at most, in perchlorates, where our DFT code's match a calculation with all the electrons."}, "notes": ["Sites are numbered by element in the order of the structure's list, and are given only where an element's atoms differ by 0.05 e or more.", "A Bader charge is not an oxidation state: in a salt it's usually smaller, and in an alloy it also counts how the atoms share the space.", "Our own script averages the atoms' charges, and gives any maximum of the density on a bond between two like atoms of a non-metal or metalloid to those atoms.", "Electrons between the atoms, as in an electride, count as an atom's unless the density has a maximum there.", "The remaining notes are on the crystal's structure and ground state.", "r²SCAN can give a metal moments that are too large, or that the real one lacks, and can choose the wrong order.", "r²SCAN's large moments on V made several metals' volumes over 5% too large in our tests."], "caution": "The crystal's structure or ground state is in some doubt; see the notes after the results.", "structure": {"cell": {"a": 12.697, "b": 3.401, "c": 6.013, "beta": 116.42}, "sites": [["V", "2a", 0, 0, 0], ["V", "4i", 0.2596, 0, 0.2921], ["S", "4i", 0.1165, 0, 0.4458], ["S", "4i", 0.3645, 0, 0.0232]], "relaxed_in": "r²SCAN", "starting_structure": "a measured one from the Crystallography Open Database"}, "values": {"mean_charges_e": {"V": 1.45, "S": -1.09}, "charges_of_unlike_sites_e": {"S1": -1.05, "S2": -1.13}, "mean_basin_volumes_Å3": {"V": 9.7, "S": 21.8}}, "ground_state": {"method": "r²SCAN", "program": "our DFT code", "energy_above_hull_meV_per_atom": 0, "magnetic_order": "antiferromagnetic"}, "notes_on_the_results": {"notes": ["The remaining notes are on the crystal's structure and ground state.", "Its volume ends 6% larger than in the measured structure from which it began, which is beyond the usual error.", "In its magnetic order, a distortion strains the crystal by up to 1.0% and shifts atoms by up to 0.02 Å, which is averaged out in the structure that is given.", "The ground state's bands, in r²SCAN, touch or overlap only slightly, and that functional can close a real gap."]}, "run_times": {"this_property": ["Our DFT code, r²SCAN single point with Bader charges (14 atoms, 432 k-points, spin-polarised): 31 s on 16 vCPUs (AMD EPYC)."]}}